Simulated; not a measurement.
{"formula": "TiTa14Ru", "space_group": "Cmmm", "property": "Bader charges", "method": {"name": "r²SCAN, with Bader's analysis of the density", "program": "our DFT code", "known_error": "In our tests on over 100 crystals, our DFT code's and VASP's mean charges of an element differed by 0.01 e in the median, and by about 0.3 e at most, in perchlorates, where our DFT code's match a calculation with all the electrons."}, "notes": ["Sites are numbered by element in the order of the structure's list, and are given only where an element's atoms differ by 0.05 e or more.", "A Bader charge is not an oxidation state: in a salt it's usually smaller, and in an alloy it also counts how the atoms share the space.", "Our own script averages the atoms' charges, and gives any maximum of the density on a bond between two like atoms of a non-metal or metalloid to those atoms.", "Electrons between the atoms, as in an electride, count as an atom's unless the density has a maximum there.", "The values leave out spin–orbit coupling.", "The remaining notes are on the crystal's structure and ground state.", "r²SCAN can give a metal moments that are too large, or that the real one lacks, and can choose the wrong order."], "caution": "The crystal's structure or ground state is in some doubt; see the notes after the results.", "values": {"mean_charges_e": {"Ti": 1.02, "Ta": 0.04, "Ru": -1.58}, "charges_of_unlike_sites_e": {"Ta1": 0.01, "Ta2": 0.07, "Ta3": 0.15, "Ta4": 0.02, "Ta5": -0.06, "Ta6": 0.1}, "mean_basin_volumes_Å3": {"Ti": 11.0, "Ta": 17.9, "Ru": 21.0}}, "structure": {"cell": {"a": 6.58, "b": 9.281, "c": 9.237}, "sites": [["Ti", "2a", 0, 0, 0], ["Ta", "2c", 0.5, 0, 0.5], ["Ta", "2d", 0, 0, 0.5], ["Ta", "4e", 0.25, 0.25, 0], ["Ta", "4f", 0.25, 0.25, 0.5], ["Ta", "8n", 0, 0.2448, 0.2486], ["Ta", "8o", 0.2559, 0, 0.2425], ["Ru", "2b", 0.5, 0, 0]], "relaxed_in": "r²SCAN", "starting_structure": "a calculated one from the Alexandria database"}, "ground_state": {"method": "r²SCAN", "program": "our DFT code", "energy_above_hull_meV_per_atom": 49, "magnetic_order": "ferromagnetic", "kind_of_order_is_decided_in_this_method": false}, "notes_on_the_results": {"notes": ["The remaining notes are on the crystal's structure and ground state.", "The magnetic order is undecided, since the lowest states are too close to rank with confidence."]}, "run_times": {"this_property": ["Our DFT code, r²SCAN single point with Bader charges (16 atoms, 800 k-points, spin-polarised): 3.3 min on 16 vCPUs (AMD EPYC)."]}}